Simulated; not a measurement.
{"series": "S adatoms on metals' fcc (100) faces", "what_changes": "the substrate's metal", "about": "These values are gathered from the members' own records, and the series may have further members that aren't given here. A pair of members is compared in the methods that have both. The methods disagree on it if two put it in opposite orders, each by more than any stated margin, and it's otherwise too close to tell if one is within that margin. Signs are counted likewise. A percentage is null where the mean size is within the margin. Agreement between methods doesn't show that they're right.", "quantities": [{"quantity": "adsorption energy, in eV", "methods_and_checks": ["Plane-wave PAW in the DFT code. Sites and paths were searched on a learned potential that was corrected to each member's first method, and were converged in every semilocal one, while any hybrid's values are single points. An adsorption energy is from the clean slab and the free atom, and is negative where the atom binds. Against 26 measured adsorption energies of metal atoms, nearly all on metals, r²SCAN+rVV10's median error is 26% (0.53 eV; always guessing the measured median gives 15%), and it binds too strongly in 21. That misses our mark of 10%."], "members": [{"member": "Al(100)", "r²SCAN+rVV10": -4.848, "PBEsol": -5.174, "RPBE": -4.481}, {"member": "fcc Co(100)", "RPBE": -5.15, "r²SCAN+rVV10": -5.735}, {"member": "Ni(100)", "RPBE": -5.408, "r²SCAN+rVV10": -6.178}, {"member": "Cu(100)", "r²SCAN+rVV10": -5.282, "PBEsol": -5.456, "RPBE": -4.467}, {"member": "Rh(100)", "note": "Its own record lists a doubt.", "r²SCAN+rVV10": -6.383, "PBEsol": -6.672, "RPBE": -5.519}, {"member": "Pd(100)", "note": "Its own record lists a doubt.", "PBEsol": -6.32, "r²SCAN+rVV10": -5.827, "RPBE": -5.066}, {"member": "Ag(100)", "r²SCAN+rVV10": -4.305, "PBEsol": -4.498, "RPBE": -3.599}, {"member": "Ir(100)", "r²SCAN+rVV10": -6.249, "PBEsol": -6.529, "RPBE": -5.39}, {"member": "Pt(100)", "r²SCAN+rVV10": -5.98, "PBEsol": -6.308, "RPBE": -5.115}, {"member": "Au(100)", "r²SCAN+rVV10": -3.913, "PBEsol": -4.271, "RPBE": -3.236}], "agreement": {"margin": 0.02, "all methods": {"on_each_member's_sign": {"agree": 10, "disagree": 0}, "on_each_pair's_order": {"agree": 40, "disagree": 2, "too_close_to_tell": 3}}, "RPBE against r²SCAN+rVV10": {"on_each_member's_sign": {"agree": 10, "disagree": 0}, "on_each_pair's_order": {"agree": 41, "disagree": 2, "too_close_to_tell": 2}, "mean_difference": 0.727, "mean_absolute_difference_as_percent_of_the_mean_size": 13.3, "mean_absolute_difference_in_changes_between_members_as_percent_of_their_mean_size": 17.2}, "PBEsol against r²SCAN+rVV10": {"on_each_member's_sign": {"agree": 8, "disagree": 0}, "on_each_pair's_order": {"agree": 27, "disagree": 0, "too_close_to_tell": 1}, "mean_difference": -0.305, "mean_absolute_difference_as_percent_of_the_mean_size": 5.7, "mean_absolute_difference_in_changes_between_members_as_percent_of_their_mean_size": 10.5}}}, {"quantity": "barrier for hopping, in the easiest direction, in eV", "methods_and_checks": ["Plane-wave PAW in the DFT code. Sites and paths were searched on a learned potential that was corrected to each member's first method, and were converged in every semilocal one, while any hybrid's values are single points. A barrier for hopping is the highest saddle on the lowest route that was found from the adatom's lowest site to a copy of it, less that site's energy. On flat faces, mostly of metals, r²SCAN+rVV10's barriers have a median error of 26% against 87 measurements, which misses our mark of 20%."], "members": [{"member": "fcc Co(100)", "RPBE": 0.798, "r²SCAN+rVV10": 0.975}, {"member": "Ni(100)", "RPBE": 1.062, "r²SCAN+rVV10": 1.101}, {"member": "Cu(100)", "r²SCAN+rVV10": 0.961, "PBEsol": 0.988, "RPBE": 0.83}, {"member": "Rh(100)", "note": "Its own record lists a doubt.", "r²SCAN+rVV10": 1.155, "PBEsol": 1.234, "RPBE": 1.012}, {"member": "Pd(100)", "note": "Its own record lists a doubt.", "PBEsol": 1.389, "r²SCAN+rVV10": 1.267, "RPBE": 1.152}, {"member": "Ag(100)", "r²SCAN+rVV10": 0.831, "PBEsol": 0.85, "RPBE": 0.708}, {"member": "Ir(100)", "r²SCAN+rVV10": 0.951, "PBEsol": 1.01, "RPBE": 0.806}, {"member": "Pt(100)", "r²SCAN+rVV10": 0.933, "PBEsol": 1.024, "RPBE": 0.79}, {"member": "Au(100)", "r²SCAN+rVV10": 0.443, "PBEsol": 0.51, "RPBE": 0.345}], "agreement": {"margin": 0.02, "r²SCAN+rVV10 against RPBE": {"on_each_member's_sign": {"agree": 9, "disagree": 0}, "on_each_pair's_order": {"agree": 30, "disagree": 1, "too_close_to_tell": 5}, "mean_difference": 0.124, "mean_absolute_difference_as_percent_of_the_mean_size": 14.8, "mean_absolute_difference_in_changes_between_members_as_percent_of_their_mean_size": 16.1}, "PBEsol against RPBE": {"on_each_member's_sign": {"agree": 7, "disagree": 0}, "on_each_pair's_order": {"agree": 18, "disagree": 2, "too_close_to_tell": 1}, "mean_difference": 0.195, "mean_absolute_difference_as_percent_of_the_mean_size": 24.1, "mean_absolute_difference_in_changes_between_members_as_percent_of_their_mean_size": 16.1}}}]}